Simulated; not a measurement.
{"formula": "La2ZnMnO6", "space_group": "C2/m", "property": "electric field gradients and quadrupole couplings", "method": {"name": "r²SCAN+U (U = 1.7 eV on Mn)", "program": "dft", "known_error": "In our tests on 74 crystals, none a known magnet or with a U, 83 quadrupole couplings lay typically 10% from the measured ones, but small ones can be far off, and in four salts with nearly degenerate d orbitals Fe's Mössbauer splittings were mostly 1.6 to 3 times too large."}, "notes": ["The gradients are for atoms at rest. Vzz is the tensor's principal value of largest size. A coupling is the size of eQVzz/h, for the isotope's tabulated quadrupole moment Q (Stone, IAEA, INDC(NDS)-0833, 2021). A site's number counts its element's sites in the structure's order.", "The gradients are those of the magnetic state, whose order, uneven filling of the orbitals or slight distortion can give a site a gradient or an asymmetry that the structure's symmetry forbids. Where it makes a site's atoms differ, the largest is given. An NQR line leaves out the hyperfine field of that order, which would split it.", "The remaining notes are on the crystal's structure and ground state.", "In our tests on oxides, the gap in r²SCAN with a U missed measured ones by 0.5 eV on average, and was about as often too wide as too narrow.", "r²SCAN+U can choose the wrong magnetic order, or give one to a crystal that really has none."], "values": {"sites": {"La": {"Vzz_1e21_V_per_m2": -9.89, "asymmetry": 0.75, "isotope": "139La", "quadrupole_coupling_size_MHz": 49.3, "highest_NQR_line_MHz": 9.92}, "Zn": {"Vzz_1e21_V_per_m2": -0.54, "asymmetry": 0.69, "isotope": "67Zn", "quadrupole_coupling_size_MHz": 1.59, "highest_NQR_line_MHz": 0.442}, "Mn": {"Vzz_1e21_V_per_m2": -0.4, "asymmetry": 0.78, "Vzz_axis": "at 43° to its shortest bond (to O)", "isotope": "55Mn", "quadrupole_coupling_size_MHz": 3.23, "highest_NQR_line_MHz": 0.886}, "O1": {"Vzz_1e21_V_per_m2": 6.8, "asymmetry": 0.19, "isotope": "17O", "quadrupole_coupling_size_MHz": 4.21, "highest_NQR_line_MHz": 1.25}, "O2": {"Vzz_1e21_V_per_m2": 6.62, "asymmetry": 0.02, "isotope": "17O", "quadrupole_coupling_size_MHz": 4.1, "highest_NQR_line_MHz": 1.23}}}, "structure": {"cell": {"a": 9.515, "b": 5.475, "c": 5.561, "beta": 125.34}, "sites": [["La", "4i", 0.2497, 0, 0.7436], ["Zn", "2a", 0, 0, 0], ["Mn", "2d", 0, 0.5, 0.5], ["O", "4i", 0.2608, 0, 0.185], ["O", "8j", 0.0417, 0.2579, 0.3035]], "relaxed_in": "r²SCAN+U (U = 1.7 eV on Mn)", "starting_structure": "a calculated one from the Alexandria database"}, "ground_state": {"method": "r²SCAN+U", "program": "dft", "energy_above_hull_meV_per_atom": 0, "magnetic_order": "antiferromagnetic"}, "notes_on_the_results": {"notes": ["By Löwdin's projections, Mn's d orbitals hold 4.99 electrons, and dxy + dx²−y² − (dxz + dyz)/2 − dz² is +0.01, with z along the axis of Vzz. These counts move charge from anions to cations, so they compare only between sites with like neighbours, and to about 0.03 electron. A positive imbalance makes Vzz more positive, but uneven p orbitals, which aren't counted, often outweigh it."]}, "run_times": {"this_property": ["r²SCAN+U single point with electric field gradients (20 atoms, 192 k-points, spin-polarised): 43 s on 16 vCPUs (AMD EPYC).", "r²SCAN+U single point (20 atoms, 192 k-points, spin-polarised): 67 s on 16 vCPUs (AMD EPYC).", "Together these used 29 vCPU-minutes."]}}